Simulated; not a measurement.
{"formula": "ZrO2", "space_group": "P2_1/c", "property": "point defect", "of": {"defect": "O vacancy", "site": ["O", "4e", 0.4313, 0.1674, 0.6551]}, "method": {"name": "DD-RSH-CAM supercell at one k-point, with the atoms relaxed from where r²SCAN left them after a search in PBEsol, and corrected for its size, with r²SCAN's changes of energy in a larger supercell of 144 atoms", "program": "VASP 6.6.1, with our DFT code for the band gap and the permittivities, and pydefect 0.10.1 for the correction", "known_error": "Seven anion vacancies' levels were 0.2 eV from measured ones on average; those tests had no larger supercell and no relaxation in the hybrid."}, "notes": ["An element's sites are numbered in the order in which the structure lists them.", "The remaining notes are on the crystal's structure and ground state.", "The gap in r²SCAN is typically 20 to 30% too narrow, by our tests."], "caution": "Some of these results are doubtful; see the notes after them.", "values": {"host_band_gap_eV": 6.27, "stable_charges": [2, 1, 0], "further_charges_may_be_stable": true, "transition_levels": [{"charges": "+2/+1", "above_valence_band_eV": 4.34, "below_conduction_band_eV": 1.93}, {"charges": "+1/0", "above_valence_band_eV": 4.8, "below_conduction_band_eV": 1.47}], "capture_of_a_carrier": {"charge_before": 1, "captures": "hole", "zero_phonon_line_eV": 4.34, "relaxation_energy_eV": 1.17, "mean_phonon_energy_meV": 54, "huang_rhys_factor": 21.6, "classical_barrier_to_nonradiative_capture_eV": 2.15, "emission_peak_if_radiative_eV": 3.17, "emission_width_at_300_K_eV": 0.67}}, "structure": {"cell": {"a": 5.154, "b": 5.225, "c": 5.332, "beta": 99.41}, "sites": [["Zr", "4e", 0.2239, 0.0422, 0.2903], ["O", "4e", 0.0503, 0.7427, 0.5222], ["O", "4e", 0.4313, 0.1674, 0.6551]], "relaxed_in": "r²SCAN", "starting_structure": "a measured one from the Crystallography Open Database"}, "ground_state": {"method": "r²SCAN", "program": "our DFT code", "energy_above_hull_meV_per_atom": 0, "magnetic_order": "none"}, "notes_on_the_results": {"notes": ["Charges from +2 to 0 were calculated, in a supercell of 72 atoms whose images lie 9.6 Å apart. There, at one mean-value k-point, away from Γ, VASP relaxed 16 defect structures with PBEsol, and then, with r²SCAN, the best at each charge that the defect held. A relaxation stops, often at its first step in the second functional, once it is predicted to gain under 4 meV more in the first or 8 meV in the second, and that gain is counted. One that runs out of steps may have up to 50 meV left. The size correction (after Kumagai and Oba) uses a static permittivity of 17 to 23 by axis. Each of two sites of O had its own search through the charges. The numbers here are for the site O2, on which the defect costs least in r²SCAN, to within 0.1 eV, in mid-gap.", "VASP then relaxed the perfect cell and three of the defect's structures in DD-RSH-CAM, on the same lattice. The perfect cell's atoms moved by up to 0.05 Å, which gained 0.12 eV, and the defect's structures were given the same moves beforehand. The valence-band top is the perfect cell's highest level, moved by r²SCAN's step from its k-point to the true top. The gap of 6.27 eV is DD-RSH-CAM's by our DFT code on r²SCAN's structure, plus the 0.11 eV by which relaxing widened it at the cell's k-point. DD-RSH-CAM's share of exact exchange falls from 100% at short range to 21% at long range, which is the inverse of the crystal's electronic permittivity, and is half way between at 0.3 Å. Where a band edge is made of d levels whose shell isn't full, DD-RSH-CAM's gap can be far too wide: by 1 to 3 eV in the monoxides from MnO to NiO (Liu et al., 2020, J. Phys.: Condens. Matter 32, 015502). In our tests it is 0.7 eV too wide in TiO₂, whose shell is empty, and in LiCoO₂, whose cobalt has no moment, it is 6.5 eV where HSE06 gives 4.2.", "With r²SCAN, VASP also relaxed the states that are stable or nearly so in a larger supercell, of 144 atoms whose images lie 12.5 Å apart, and corrected them likewise. That changed their energies by +0.01 eV at +2, +0.02 eV at +1 and +0.01 eV at 0. DD-RSH-CAM wasn't run in that cell, and its energies at those charges are given the same changes.", "As the Fermi level rises through the gap, the defect's charge goes from +2 to +1, then 0. (+2/+1) lies 4.34 eV above the valence-band top and 1.93 eV below the conduction-band bottom. (+1/0) lies 4.80 eV above the valence-band top and 1.47 eV below the conduction-band bottom.", "Counting from the valence-band top, the study from r²SCAN's energies, in HSE06's gap of 5.2 eV, has (+2/+1) at 3.55 eV; (+1/0) at 4.08 eV. That puts (+2/+1) 1.65 eV and (+1/0) 1.13 eV below HSE06's conduction-band bottom.", "At a charge of +2, its 3 nearest Zr (at first 2.05 to 2.14 Å away) move about 0.25 Å outwards. At a charge of +1, with one unpaired electron and 77% of the atoms' spin on three Zr, its 3 nearest Zr (at first 2.05 to 2.14 Å away) move about 0.1 Å outwards. At a charge of 0, its 3 nearest Zr (at first 2.05 to 2.14 Å away) move by under 0.05 Å on average.", "The defect's own relaxation in DD-RSH-CAM gained 0.03 eV at +2, 0.01 eV at +1 and 0.02 eV at 0.", "At a charge of +1 the defect can capture a hole from the valence-band top, which frees 4.34 eV. The atoms then move, by 2.5 amu^½ Å in mass-weighted distance, and give 1.17 eV to phonons, so the emission peaks at 3.17 eV. Of that relaxation, 0.34 eV is the correction for the cell's size, mostly for the ions' polarisation beyond it. The motion and its forces are only those within the cell. By the forces that set off that motion, the phonons' mean energy is 54 meV, and so the Huang–Rhys factor is 22. That makes the band 0.59 eV wide at half its height in the cold, and 0.67 eV at 300 K. The two states' parabolas cross 2.2 eV up, which is the classical barrier to capture without light. Any error in DD-RSH-CAM's gap passes into these energies. Stiff modes rule the phonons' mean energy, so the Huang–Rhys factor is a lower bound. This hybrid's light wasn't checked against measurement.", "No run was made at a negative charge, since the search stops where PBEsol shows no level of the defect's own for more electrons, so such a state isn't ruled out.", "The levels on the other site are only for information, and are from r²SCAN's energies in the first supercell, counted from HSE06's valence-band top. On O1 it costs 0.76 eV more in mid-gap, and has (+2/+1) at 3.23 eV; (+1/0) at 3.61 eV; (0/−1) at 4.84 eV; (−1/−2) at 5.17 eV. Another site is within 0.1 eV of the cheapest somewhere in the gap, and its donor, acceptor and deepest levels may differ from the reported site's by over 0.25 eV, so the real crystal may have both sites' levels."]}, "run_times": {"this_property": ["Our DFT code, r²SCAN DFPT permittivity and Born charges with their ground state (12 atoms, 72 k-points, further k-points of its own for the field's response): 9 s on 16 vCPUs (Intel Xeon).", "Our DFT code, RPA@r²SCAN dielectric matrix at one q-point with its ground state (12 atoms, 4 k-points, 1,272 empty bands, 150 eV screening cutoff): 15 s on 16 vCPUs (AMD EPYC).", "Our DFT code, DD-RSH-CAM single point (12 atoms, 40 k-points): 30 s on 16 vCPUs (Intel Xeon).", "Our DFT code, DD-RSH-CAM's screened stand-in single point with band energies (12 atoms, 40 k-points, bands at 5 k-points): 45 s on 16 vCPUs (AMD EPYC).", "Our DFT code, r²SCAN single point (12 atoms, 72 k-points): 8 s on 4 vCPUs (AMD EPYC).", "Our DFT code, HSE06 single point with band energies (12 atoms, 40 k-points, bands at 5 k-points): 29 s on 16 vCPUs (AMD EPYC).", "Our DFT code, r²SCAN single point with band energies (12 atoms, 126 k-points, bands at 4 k-points): 7 s on 4 vCPUs (AMD EPYC).", "Our DFT code, r²SCAN DFPT Γ-point phonons, permittivity and Born charges with their ground state (12 atoms, 72 k-points, further k-points of its own for the field's response): 28 s on 16 vCPUs (Intel Xeon).", "pydefect, finite-size charge corrections, 24 runs: 2 to 4 s each on 4 vCPUs, summing to 54 s.", "Its runs, timed or not, include those on the perfect crystal, and the semilocal search for the defect's structures."]}}